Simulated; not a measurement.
{"material": "amorphous Al₃₇In₃₆Zn₂₇ oxide", "family": "amorphous oxide semiconductors", "design": {"base": "In", "second": "Zn", "second_percent": 27, "third": "Al", "third_percent": 37, "fourth": null, "fourth_percent": 0}, "nominal_atomic_percent": {"Al": 15.64, "In": 15.22, "O": 57.72, "Zn": 11.42}, "method": "One cell of this glass, which learned potentials quenched from the melt and DFT then relaxed. One cell's values scatter about the glass's. Springs kept the hot anions from pairing. So fast a quench leaves more disorder than a real glass has, and the composition may really crystallise or unmix. VASP then calculated the cells in r²SCAN+rVV10 at one k-point, without spin. A cell counts as relaxed if no force is over 0.15 eV/Å. A learned potential proposes how the ions follow a strain or a field, and directions in which it slides are pinned. That can leave one cell's modulus a fifth too high. The moduli are Voigt's averages, an upper bound. Neighbours are counted within 1.32 times the cation's usual distance to its three nearest anions, and their means are over the cations. The mean bond length averages each kind of bond's median. The formation energy is from the elements' crystals and molecules, whose runs had their own cutoff and k-meshes, with no correction. The electrons' responses are plain r²SCAN's. The spectrum is of independent electrons on a finer mesh, with the empty bands raised by HSE06's shift. Tauc's line is fitted where α is 30,000 to 200,000 per cm, and no gap is given where it ends well below the cells' lowest transitions. The index is at 633 nm, from ε∞ in a finite field, with that spectrum's dispersion.", "check_against_measurements": {"summary": "Against measurements on dense films and bulk glasses of oxides and oxynitrides, this method's mean error, and its root-mean-square error in a change, were: density 1% low and 5% (45 cases); Young's modulus 18% low and 21% (29 cases); index 1% high and 3% (34 cases); dielectric constant κ 3% low and 37% (76 cases); Tauc gap 13% low and 23% (31 cases, and 1 with no value). Over amorphous materials of all sorts, they were 1% high and 2% for 50 bond lengths, and 1% high and 13% for 53 coordination numbers. No formation energy or thermal conductivity was compared.", "properties": {"density": {"bar": "met", "least_change_taken_as_resolved": "12%"}, "Young's modulus": {"bar": "missed, with an error in a change of 21% (23% among films), against a bar of 11% and 64% for predicting no change", "least_change_taken_as_resolved": "26%"}, "refractive index": {"bar": "missed, with an error in a change of 4.1% among films, against a bar of 3.5% and 19% for predicting no change", "least_change_taken_as_resolved": "7%"}, "dielectric constant κ": {"bar": "missed, with an error in a change of 37% (45% among films), against a bar of 15% and 90% for predicting no change", "least_change_taken_as_resolved": "57%"}, "mean bond length": {"bar": "missed, with an error in a change of 2.7% among films, against a bar of 2% and 22% for predicting no change", "least_change_taken_as_resolved": "4%"}, "mean coordination number": {"bar": "missed, with an error in a change of 13% (15% among films), against a bar of 10% and 69% for predicting no change", "least_change_taken_as_resolved": "17%"}}}, "atoms_in_the_cell": {"Al": 15, "In": 15, "O": 56, "Zn": 11}, "density_g_per_cm3": 5.13, "youngs_modulus_gpa": 90.18, "mean_coordination": 4.634, "mean_bond_length_angstrom": 1.982, "formation_energy_ev_per_atom": -2.232, "static_dielectric_constant": 12.047, "refractive_index": 1.911, "bulk_modulus_gpa": 72.707, "shear_modulus_gpa": 34.865, "electronic_dielectric_constant": 3.515, "hse06_gap_between_levels_at_gamma_ev": 2.906, "failures": [], "structure_from_the_learned_potential": {"cubic_cell_side_angstrom": 10.705, "positions_angstrom": {"Al": [[3.065, 5.799, 1.94], [8.242, 6.807, 7.549], [1.165, 0.061, 3.141], [1.401, 0.113, 7.665], [7.992, 1.046, 9.46], [6.822, 9.744, 6.922], [4.653, 3.975, 7.26], [7.209, 4.019, 8.773], [7.907, 3.089, 2.204], [5.57, 0.356, 0.484], [9.176, 9.957, 4.506], [1.481, 8.639, 1.289], [9.251, 6.909, 4.454], [1.892, 2.92, 1.58], [2.562, 8.656, 9.425]], "In": [[5.11, 3.031, 4.093], [0.096, 3.606, 7.073], [2.845, 1.814, 5.887], [5.937, 8.2, 9.537], [10.018, 9.012, 9.437], [6.465, 0.452, 3.748], [1.666, 4.771, 4.543], [4.231, 5.516, 10.157], [4.818, 6.416, 4.701], [10.195, 2.541, 3.879], [2.224, 3.023, 9.155], [3.796, 9.524, 5.073], [2.837, 6.445, 7.212], [7.652, 4.29, 5.274], [7.849, 6.066, 1.312]], "O": [[7.43, 4.149, 0.896], [5.664, 4.142, 9.641], [3.382, 5.246, 3.541], [6.882, 2.13, 5.014], [9.211, 1.928, 2.108], [10.564, 10.04, 7.709], [0.104, 6.252, 3.922], [5.713, 10.076, 1.936], [2.265, 10.573, 6.139], [3.973, 7.454, 9.258], [4.78, 5.809, 6.724], [0.447, 4.261, 8.975], [3.043, 9.271, 0.66], [0.359, 9.91, 1.774], [4.428, 0.891, 4.453], [7.138, 8.181, 7.781], [8.127, 7.108, 3.123], [6.267, 2.354, 2.481], [5.078, 9.826, 6.775], [3.829, 3.603, 5.635], [8.728, 4.102, 3.44], [5.175, 8.287, 3.782], [9.796, 7.352, 8.19], [2.246, 9.39, 3.436], [1.157, 5.407, 6.428], [7.017, 7.785, 0.515], [8.262, 10.073, 2.961], [0.865, 3.992, 2.575], [8.04, 5.546, 8.741], [9.98, 8.452, 5.054], [3.312, 4.667, 8.451], [7.656, 10.048, 5.416], [8.296, 2.651, 8.809], [2.559, 10.426, 8.989], [1.273, 1.88, 7.659], [1.923, 1.555, 2.7], [6.95, 1.356, 0.108], [4.298, 1.562, 0.508], [1.755, 7.008, 1.988], [1.017, 8.285, 10.317], [4.446, 6.617, 1.247], [4.024, 2.211, 7.846], [9.197, 2.999, 5.981], [9.773, 6.266, 0.576], [1.103, 2.89, 5.178], [2.918, 4.36, 0.887], [2.963, 7.487, 5.286], [9.001, 10.524, 10.274], [6.474, 3.768, 7.137], [5.323, 10.116, 9.727], [10.499, 0.401, 4.261], [1.546, 2.052, 0.094], [7.376, 0.357, 7.942], [8.43, 6.224, 5.885], [1.879, 8.122, 7.831], [6.078, 4.91, 4.081]], "Zn": [[7.048, 8.602, 2.419], [9.324, 0.148, 1.452], [0.246, 8.299, 6.8], [2.708, 0.5, 0.239], [5.749, 2.94, 0.492], [10.017, 5.636, 9.505], [0.107, 5.667, 1.995], [7.664, 1.925, 6.812], [4.472, 0.354, 8.216], [4.361, 8.563, 1.964], [1.441, 7.722, 4.073]]}}, "structure_relaxed_by_dft": {"cubic_cell_side_angstrom": 10.66, "positions_angstrom": {"Al": [[3.056, 5.728, 1.931], [8.213, 6.77, 7.521], [1.168, 0.021, 3.139], [1.374, 0.119, 7.633], [7.983, 1.062, 9.428], [6.792, 9.715, 6.906], [4.688, 3.974, 7.285], [7.226, 3.998, 8.759], [7.872, 3.08, 2.143], [5.525, 0.374, 0.476], [9.127, 9.926, 4.494], [1.423, 8.521, 1.225], [9.218, 6.879, 4.436], [1.862, 2.881, 1.558], [2.552, 8.631, 9.367]], "In": [[5.052, 3.081, 4.05], [0.082, 3.586, 7.076], [2.859, 1.828, 5.884], [5.919, 8.164, 9.494], [9.94, 8.963, 9.367], [6.414, 0.486, 3.714], [1.688, 4.757, 4.559], [4.211, 5.503, 10.105], [4.824, 6.386, 4.701], [10.165, 2.537, 3.857], [2.236, 3.002, 9.146], [3.776, 9.483, 5.076], [2.841, 6.412, 7.193], [7.634, 4.269, 5.228], [7.804, 6.05, 1.308]], "O": [[7.404, 4.14, 0.821], [5.621, 4.121, 9.529], [3.413, 5.135, 3.514], [6.849, 2.151, 4.959], [9.17, 1.909, 2.093], [10.485, 10.006, 7.653], [0.112, 6.204, 3.927], [5.641, 10.067, 1.938], [2.252, 10.54, 6.118], [3.953, 7.431, 9.216], [4.824, 5.817, 6.745], [0.471, 4.251, 8.972], [2.982, 9.2, 0.649], [0.342, 9.782, 1.806], [4.393, 0.922, 4.446], [7.142, 8.167, 7.763], [8.104, 7.091, 3.107], [6.212, 2.387, 2.439], [5.047, 9.764, 6.764], [3.84, 3.635, 5.658], [8.698, 4.111, 3.37], [5.181, 8.258, 3.772], [9.78, 7.303, 8.13], [2.28, 9.346, 3.471], [1.143, 5.39, 6.432], [6.971, 7.774, 0.535], [8.196, 10.038, 2.96], [0.867, 3.945, 2.578], [8.006, 5.549, 8.745], [9.944, 8.423, 5.016], [3.294, 4.653, 8.419], [7.625, 10.043, 5.413], [8.342, 2.653, 8.781], [2.524, 10.399, 8.962], [1.275, 1.886, 7.639], [1.932, 1.495, 2.647], [6.906, 1.369, 0.094], [4.241, 1.575, 0.46], [1.751, 6.939, 1.985], [0.992, 8.201, 10.211], [4.428, 6.572, 1.249], [4.031, 2.213, 7.832], [9.176, 2.976, 5.928], [9.733, 6.28, 0.592], [1.124, 2.871, 5.16], [2.901, 4.303, 0.861], [2.966, 7.398, 5.241], [8.974, 10.484, 10.232], [6.502, 3.744, 7.11], [5.269, 10.058, 9.703], [10.457, 0.4, 4.236], [1.468, 2.018, 0.084], [7.311, 0.381, 7.931], [8.396, 6.193, 5.86], [1.907, 8.128, 7.747], [6.082, 4.921, 4.029]], "Zn": [[6.961, 8.56, 2.465], [9.276, 0.115, 1.458], [0.263, 8.261, 6.742], [2.646, 0.48, 0.275], [5.687, 2.956, 0.468], [10.016, 5.647, 9.479], [0.046, 5.588, 2.017], [7.63, 1.908, 6.758], [4.454, 0.366, 8.206], [4.304, 8.541, 1.969], [1.444, 7.676, 4.032]]}}, "run_times": ["melt and quench on the learned potential PET-MAD-S 1.6 (with VASP's single points, to correct its pressure), 6 runs (97 to 102 atoms): 2,310 to 3,654 s each on 16 vCPUs (AMD EPYC).", "r²SCAN+rVV10 relaxation in VASP, 6 runs (97 to 102 atoms): 656 to 2,812 s each on 16 vCPUs (AMD EPYC).", "r²SCAN response to a field in VASP, 4 runs (97 atoms): 1,846 to 2,974 s each on 16 vCPUs (AMD EPYC).", "r²SCAN+rVV10 force constants in VASP, 4 runs (97 atoms): 1,176 to 1,329 s each on 16 vCPUs (AMD EPYC, Intel Xeon).", "r²SCAN+rVV10 elastic constants in VASP, 6 runs (97 to 102 atoms): 2,099 to 5,321 s each on 16 vCPUs (AMD EPYC, Intel Xeon).", "HSE06 levels in VASP, 4 runs (97 atoms): 213 to 468 s each on 16 vCPUs (AMD EPYC).", "r²SCAN optical spectrum in VASP, 4 runs (97 atoms): 892 to 2,431 s each on 16 vCPUs (AMD EPYC, Intel Xeon)."]}